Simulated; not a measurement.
{"formula": "YIn2CrS6", "space_group": "R3", "property": "relaxed structure and formation energy", "method": {"name": "r²SCAN", "program": "dft", "known_error": "On compounds other than oxides and halides in our tests, it missed measured formation enthalpies by 0.06 eV per atom and volumes by 1.6% on average. Its competing phases and elements may have used any of our builds. Put on one zero, their energies agreed within 0.13 meV per atom in nine of ten, but about one magnetic run in fifty ended in another state."}, "notes": ["A learned potential took the relaxation's first steps, and DFT finished it. No distortion of lower symmetry was looked for, except any that an order of spins or orbitals brings, so the crystal may be unstable against one.", "The hull is built from a list of measured and predicted phases of these elements, in the same method. Most of those were relaxed by a learned potential and then loosely by DFT, which in a few left the potential's cell as it was.", "In our tests the cohesive energies of 22 transition metals missed by 0.4 eV per atom on average, and a compound carries its elements' errors in proportion.", "A label such as In1 counts that element's sites, in the structure's order.", "Our list of phases has no other structure of this formula, so none was compared.", "Its gap is called direct or indirect in the zone of the magnetic cell, which is twice as large as the crystal's primitive cell and folds its bands.", "r²SCAN can choose the wrong magnetic order, or give one to a crystal that really has none."], "caution": "Some of these results are doubtful; see the notes after them.", "values": {"formation_energy_eV_per_atom": -1.182, "energy_above_hull_meV_per_atom": 64, "cohesive_energy_eV_per_atom": 4.2, "band_gap_eV": 1.95, "gap_is_direct": false, "least_direct_gap_eV": 1.99, "density_g_per_cm3": 4.31, "volume_Å3_per_atom": 21.71, "magnetic_order": "antiferromagnetic", "kind_of_order_is_decided_in_this_method": true, "net_moment_μB_per_formula_unit": 0.0, "dimensions_of_bonding": 3, "is_polar": true, "nearest_neighbours_Å": {"Cr–S": 2.41, "In–S": 2.55, "Y–S": 2.69}, "neighbours": {"Y": "6 S (3 at 2.69 and 3 at 2.76 Å) [YS₆ octahedron, angles 82 to 99°]", "In1": "6 S (3 at 2.55 and 3 at 2.73 Å) [InS₆ octahedron, angles 79 to 104°]", "In2": "6 S (3 at 2.56 and 3 at 2.79 Å) [InS₆ octahedron, angles 71 to 106°]", "Cr": "6 S (3 at 2.41 and 3 at 2.46 Å) [CrS₆ octahedron, angles 84 to 95°]", "S1": "1 Cr at 2.46 Å, 2 In at 2.56 and 2.73 Å and 1 Y at 2.76 Å", "S2": "1 Cr at 2.41 Å, 2 In at 2.55 and 2.79 Å and 1 Y at 2.69 Å"}, "shortest_distances_of_other_pairs_Å": {"Y–In": 3.54, "In–Cr": 3.59}, "lowest_mixture_of_other_formulas": [{"formula": "In2S3", "space_group": "I4_1/amd", "share_of_atoms": 0.5, "formation_energy_eV_per_atom": -0.767, "structure_is_from": "the Materials Project"}, {"formula": "Cr2S3", "space_group": "R-3", "share_of_atoms": 0.25, "formation_energy_eV_per_atom": -1.044, "structure_is_from": "the Materials Project"}, {"formula": "Y2S3", "space_group": "Ia-3", "share_of_atoms": 0.25, "formation_energy_eV_per_atom": -2.408, "structure_is_by_analogy": true}], "energy_above_that_mixture_meV_per_atom": 64}, "structure": {"cell": {"a": 6.528, "c": 17.646}, "sites": [["Y", "3a", 0, 0, 0], ["In", "3a", 0, 0, 0.2007], ["In", "3a", 0, 0, 0.7114], ["Cr", "3a", 0, 0, 0.508], ["S", "9b", 0.0275, 0.6938, 0.1016], ["S", "9b", 0.0488, 0.3772, 0.261]], "relaxed_in": "r²SCAN", "before_relaxation": {"source": "a calculated one from the Alexandria database", "space_group": "R3", "cell": {"a": 6.559, "c": 17.706}, "sites": [["Y", "3a", 0, 0, 0], ["In", "3a", 0, 0, 0.2013], ["In", "3a", 0, 0, 0.7123], ["Cr", "3a", 0, 0, 0.5074], ["S", "9b", 0.0323, 0.696, 0.1012], ["S", "9b", 0.0494, 0.3806, 0.2602]]}}, "notes_on_the_results": {"notes": ["Through its 6 S, Y shares a face with 1 In, edges with 3 In, and corners with 3 In and 6 Cr. Through its 6 S, In1 shares a face with 1 Y, edges with 3 Cr, and corners with 3 Y and 6 In (In–S–In 124 to 133°). Through its 6 S, In2 shares a face with 1 Cr, edges with 3 Y, and corners with 6 In (In–S–In 124 to 133°) and 3 Cr. Through its 6 S, Cr shares a face with 1 In, edges with 3 In, and corners with 6 Y and 3 In.", "The formation energy is relative to hcp Y (ferromagnetic in r²SCAN, unlike the real metal; the moments lower that metal by about 40 meV per Y atom), tetragonal In, antiferromagnetic bcc Cr and orthorhombic S₈.", "The Y₂S₃ in the mixture lies 9 meV per atom below a measured form, which is in space group P2_1/m (COD 4030479).", "Without a U, the gap in r²SCAN of a compound with moments on an open d shell can be several times too narrow."]}, "run_times": {"relaxation_and_ground_state": ["The learned potential PET-OMat, first guess at the structure, which DFT may not use (10 atoms): 12 s on 4 vCPUs (AMD EPYC).", "r²SCAN single point, 5 runs: from 7 s (10 atoms, 50 k-points, light settings) to 16 s (20 atoms, 25 k-points, spin-polarised, light settings) on 4 vCPUs (AMD EPYC), summing to 59 s.", "r²SCAN single point, 4 runs (spin-polarised): from 11 s (10 atoms, 6×6×6 k-mesh) to 38 s (20 atoms, 108 k-points) on 16 vCPUs (AMD EPYC), summing to 75 s.", "r²SCAN relaxation (10 atoms, 50 k-points, spin-polarised, 6 steps): 14 s on 16 vCPUs (AMD EPYC).", "r²SCAN single point with band energies, 3 runs (20 atoms, 108 k-points, spin-polarised): from 48 s (bands at 30 k-points) to 87 s (bands at 114 k-points) on 16 vCPUs (AMD EPYC), summing to 3.5 min.", "Together these used 84 vCPU-minutes."]}}